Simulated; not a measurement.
{"formula": "Ba6Ru3O12Cl2", "space_group": "P-3m1", "property": "relaxed structure and formation energy", "method": {"name": "r²SCAN", "program": "dft", "known_error": "On oxides and halides in our tests, it missed measured formation enthalpies by 0.07 eV per atom and volumes by 1% on average. Its competing phases and elements may have used one too. Put on one zero, their energies agreed within 0.13 meV per atom in nine of ten, but about one magnetic run in fifty ended in another state."}, "notes": ["The hull is built from a list of measured and predicted phases of these elements, in the same method. Most of those were relaxed by a learned potential and then loosely by DFT, which in a few left the potential's cell as it was.", "In our tests the cohesive energies of 22 transition metals missed by 0.4 eV per atom on average, and a compound carries its elements' errors in proportion.", "A label such as Ba1 counts that element's sites, in the structure's order.", "The formation energy is relative to bcc Ba, hcp Ru, O₂ molecules and Cl₂ molecules.", "Our list of phases has no other structure of this formula, so none was compared.", "Its gap is called direct or indirect in the zone of the magnetic cell, which is twice as large as the crystal's primitive cell and folds its bands.", "The calculation leaves out spin–orbit coupling, which is strong on Ru, and can change or remove the moments, and with them the order and any gap.", "r²SCAN can choose the wrong magnetic order, or give one to a crystal that really has none."], "caution": "Some of these results are doubtful; see the notes after them.", "values": {"formation_energy_eV_per_atom": -2.323, "energy_above_hull_meV_per_atom": 11, "cohesive_energy_eV_per_atom": 5.27, "band_gap_eV": 0.68, "gap_is_direct": false, "least_direct_gap_eV": 0.73, "density_g_per_cm3": 5.21, "volume_Å3_per_atom": 19.26, "magnetic_order": "antiferromagnetic", "kind_of_order_is_decided_in_this_method": true, "net_moment_μB_per_formula_unit": 0.0, "dimensions_of_bonding": 3, "is_polar": false, "nearest_neighbours_Å": {"Ru–O": 1.87, "Ba–O": 2.54, "Ba–Cl": 3.14}, "neighbours": {"Ba1": "12 O (6 at 2.93, 3 at 2.96 and 3 at 2.98 Å) [BaO₁₂ anticuboctahedron]", "Ba2": "3 O at 2.54 Å and 4 Cl (1 at 3.22 and 3 at 3.50 Å)", "Ba3": "9 O (3 at 2.67 and 6 at 2.95 Å) and 1 Cl at 3.14 Å", "Ru1": "6 O at 1.98 Å [RuO₆ octahedron, angles 87 to 93°]", "Ru2": "6 O (3 at 1.87 and 3 at 2.11 Å) [RuO₆ octahedron, uneven bonds, angles 80 to 97°]", "O1": "2 Ru at 1.98 and 2.11 Å (79° apart) and 4 Ba (1 at 2.67, 2 at 2.93 and 1 at 2.98 Å)", "O2": "1 Ru at 1.87 Å and 4 Ba (1 at 2.54, 2 at 2.95 and 1 at 2.96 Å)", "Cl": "5 Ba (1 at 3.14, 1 at 3.22 and 3 at 3.50 Å)"}, "shortest_distances_of_other_pairs_Å": {"Ru–Ru": 2.61, "Ba–Ru": 3.43, "Ba–Ba": 3.93}, "lowest_mixture_of_other_formulas": [{"formula": "Ba7Ru4O15Cl2", "space_group": "R-3m", "share_of_atoms": 0.609, "formation_energy_eV_per_atom": -2.283, "structure_is_from": "the Materials Project"}, {"formula": "Ba5Ru2O9Cl2", "space_group": "P6_3/mmc", "share_of_atoms": 0.391, "formation_energy_eV_per_atom": -2.412, "structure_is_from": "the Materials Project"}], "energy_above_that_mixture_meV_per_atom": 11}, "measured": ["Measured at an unlisted temperature: a = 5.815 Å and c = 14.915 Å (Journal of Solid State Chemistry 177, 806, 2004; COD 1533565). The relaxed volume is 1.4% larger. In the measured cell, the relaxed fractional coordinates put every atom within 0.22 Å of its measured place. One Ba atom's nearest Cl in the measured crystal lies at 2.97 Å, and in the relaxed one those two lie 3.14 Å apart. One Ba atom's 3 nearest O in the measured crystal lie at a mean of 2.67 Å, and in the relaxed one the same atoms lie at a mean of 2.54 Å. Either the calculation or the measurement may be at fault, since published coordinates are often much less sure than the cell.", "Measured: volume 18.99 Å³/atom (diffraction)."], "structure": {"cell": {"a": 5.855, "c": 14.92}, "sites": [["Ba", "2d", "1/3", "2/3", 0.0781], ["Ba", "2d", "1/3", "2/3", 0.3612], ["Ba", "2d", "1/3", "2/3", 0.7874], ["Ru", "1a", 0, 0, 0], ["Ru", "2c", 0, 0, 0.1751], ["O", "6i", 0.1551, 0.8449, 0.9191], ["O", "6i", 0.1599, 0.8401, 0.238], ["Cl", "2d", "1/3", "2/3", 0.577]], "relaxed_in": "r²SCAN", "before_relaxation": {"source": "a measured one from the Crystallography Open Database", "space_group": "P-3m1", "cell": {"a": 5.815, "c": 14.915}, "sites": [["Ba", "2d", "1/3", "2/3", 0.0798], ["Ba", "2d", "1/3", "2/3", 0.3758], ["Ba", "2d", "1/3", "2/3", 0.7823], ["Ru", "1a", 0, 0, 0], ["Ru", "2c", 0, 0, 0.178], ["O", "6i", 0.156, 0.844, 0.9184], ["O", "6i", 0.162, 0.838, 0.2392], ["Cl", "2d", "1/3", "2/3", 0.5831]]}}, "notes_on_the_results": {"notes": ["DFT reaches this structure both by itself and after a learned potential has taken the relaxation's first steps. No distortion of lower symmetry was looked for, except any that an order of spins or orbitals brings, so the crystal may be unstable against one.", "Through its 12 O, Ba1 shares faces with 8 Ba and 6 Ru, and corners with 6 Ba and 3 Ru. Through its 3 O and 4 Cl, Ba2 shares faces with 4 Ba, edges with 3 Ba, and corners with 7 Ba and 3 Ru. Through its 9 O and 1 Cl, Ba3 shares faces with 7 Ba and 3 Ru, and corners with 7 Ba and 3 Ru. Through its 6 O, Ru1 shares faces with 6 Ba and 2 Ru, and corners with 6 Ba. Through its 6 O, Ru2 shares faces with 6 Ba and 1 Ru, and corners with 6 Ba.", "The relaxed crystal is itself among the listed phases, one from the Materials Project, and the Materials Project or the COD lists a sample in its space group.", "In its magnetic order, a distortion shifts atoms by up to 0.04 Å, which is averaged out in the structure that is given.", "Without a U, the gap in r²SCAN of a compound with moments on an open d shell can be several times too narrow."]}, "run_times": {"relaxation_and_ground_state": ["r²SCAN single point, 9 runs (23 atoms): from 13 s (50 k-points, light settings) to 37 s (50 k-points, spin-polarised, light settings) on 4 vCPUs (AMD EPYC), summing to 3.2 min.", "r²SCAN single point, 34 runs (spin-polarised): from 10 s (46 atoms, 36 k-points, light settings) to 1.7 min (46 atoms, 96 k-points) on 16 vCPUs (AMD EPYC), summing to 15 min.", "r²SCAN relaxation, 15 runs (spin-polarised): from 15 s (23 atoms, 36 k-points, 6 steps) to 3.3 min (46 atoms, 25 k-points, 8 steps) on 16 vCPUs (AMD EPYC), summing to 12 min.", "r²SCAN single point with band energies, 2 runs (46 atoms, 96 k-points, spin-polarised): 2.7 min (bands at 30 k-points) and 4.2 min (bands at 78 k-points) on 16 vCPUs (AMD EPYC).", "Together these used 9.3 vCPU-hours."]}}